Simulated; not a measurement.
{"formula": "Ca2MgSb2", "space_group": "P2_1/c", "property": "relaxed structure and formation energy", "method": {"name": "r²SCAN+rVV10", "program": "dft"}, "notes": ["A learned potential took the relaxation's first steps, and DFT finished it. No distortion of lower symmetry was looked for, except any that an order of spins or orbitals brings, so the crystal may be unstable against one.", "The values with spin–orbit coupling rest on a further run, with no atom moved. All the others leave it out.", "The hull is built from a list of measured and predicted phases of these elements, in the same method. Most of those were relaxed by a learned potential and then loosely by DFT, which in a few left the potential's cell as it was.", "A label such as Ca1 counts that element's sites, in the structure's order.", "The formation energy is relative to fcc Ca, hcp Mg and rhombohedral Sb.", "Without spin–orbit coupling, a narrow gap in r²SCAN+rVV10 of a compound of Sb, Te, Hg or Tl can be too wide as well as too narrow.", "With spin–orbit coupling a gap in r²SCAN+rVV10 is usually too narrow, so it needn't be nearer the real one than the gap without."], "structure": {"cell": {"a": 9.492, "b": 8.151, "c": 7.705, "beta": 92.82}, "sites": [["Ca", "4e", 0.0881, 0.2507, 0.0111], ["Ca", "4e", 0.3395, 0.7037, 0.4881], ["Mg", "4e", 0.377, 0.087, 0.3411], ["Sb", "4e", 0.1255, 0.5681, 0.7519], ["Sb", "4e", 0.3781, 0.0905, 0.723]], "relaxed_in": "r²SCAN+rVV10", "before_relaxation": {"source": "a calculated one from the Alexandria database", "space_group": "P2_1/c", "cell": {"a": 9.566, "b": 8.23, "c": 7.759, "beta": 92.71}, "sites": [["Ca", "4e", 0.089, 0.25, 0.0107], ["Ca", "4e", 0.3397, 0.7041, 0.4889], ["Mg", "4e", 0.3775, 0.0861, 0.3403], ["Sb", "4e", 0.1248, 0.5683, 0.7523], ["Sb", "4e", 0.3761, 0.0902, 0.7239]]}}, "values": {"formation_energy_eV_per_atom": -1.038, "energy_above_hull_meV_per_atom": 27, "cohesive_energy_eV_per_atom": 3.4, "band_gap_eV": 1.11, "gap_is_direct": true, "least_direct_gap_eV": 1.11, "density_g_per_cm3": 3.88, "volume_Å3_per_atom": 29.77, "magnetic_order": "none", "formation_energy_with_spin_orbit_eV_per_atom": -1.037, "band_gap_with_spin_orbit_eV": 0.98, "least_direct_gap_with_spin_orbit_eV": 0.98, "dimensions_of_bonding": 3, "is_polar": false, "nearest_neighbours_Å": {"Mg–Sb": 2.76, "Ca–Sb": 3.14}, "neighbours": {"Ca1": "6 Sb (5 at 3.16 to 3.39 and 1 at 3.85 Å), 1 Mg at 3.37 Å and 2 Ca at 3.85 Å", "Ca2": "6 Sb at 3.14 to 3.64 Å and 3 Mg (1 at 3.35, 1 at 3.40 and 1 at 3.61 Å)", "Mg": "4 Sb at 2.76 to 2.94 Å, 4 Ca at 3.35 to 3.61 Å and 1 Mg at 3.59 Å", "Sb1": "1 Mg at 2.76 Å and 6 Ca at 3.14 to 3.30 Å", "Sb2": "3 Mg (1 at 2.78, 1 at 2.80 and 1 at 2.94 Å) and 6 Ca at 3.18 to 3.85 Å"}, "lowest_mixture_of_other_formulas": [{"formula": "CaMg2Sb2", "space_group": "P-3m1", "share_of_atoms": 0.5, "formation_energy_eV_per_atom": -0.881, "structure_is_from": "the Materials Project"}, {"formula": "Ca16Sb11", "space_group": "P-42_1m", "share_of_atoms": 0.386, "formation_energy_eV_per_atom": -1.224, "structure_is_from": "Alexandria"}, {"formula": "Ca5Sb3", "space_group": "Pnma", "share_of_atoms": 0.114, "formation_energy_eV_per_atom": -1.196, "structure_is_from": "the Materials Project"}], "energy_above_that_mixture_meV_per_atom": 12}, "notes_on_the_results": {"notes": ["The crystal lies 27 meV per atom above another structure of this formula, one from OQMD in space group Cmc2_1. That structure has a formation energy of −1.065 eV per atom and 29.6 Å³ per atom, and is listed with 10 atoms in its primitive cell. On its own mesh of k-points, that structure's gap is 0.8 eV in r²SCAN+rVV10 (a full calculation, which looks between those k-points, may find it up to 1 eV narrower, or closed).", "No moments survive from a start with parallel spins.", "The band gap is direct, at Γ."], "on_the_method": {"known_error": "On compounds with a large volume per atom in our tests, it missed measured formation enthalpies by 0.06 eV per atom and volumes by 1.7% on average. Its competing phases and elements may have used any of our builds. Put on one zero, their energies agreed within 0.13 meV per atom in nine of ten, but about one magnetic run in fifty ended in another state."}}, "run_times": {"relaxation_and_ground_state": ["The learned potential PET-MAD, first guess at the structure, which DFT may not use (20 atoms): 11 s on 4 vCPUs (Intel Xeon).", "r²SCAN+rVV10 single point, 2 runs (20 atoms): 15 s (3×3×3 k-mesh, spin-polarised) and 16 s (72 k-points) on 16 vCPUs (AMD EPYC).", "r²SCAN+rVV10 single point (20 atoms, 12 k-points): 15 s on 4 vCPUs (AMD EPYC).", "r²SCAN+rVV10 relaxation (20 atoms, 3×3×3 k-mesh, 5 steps): 14 s on 16 vCPUs (AMD EPYC).", "r²SCAN+rVV10 single point with band energies, 6 runs (20 atoms, 3×3×3 k-mesh): from 9 s (bands at 10 k-points) to 22 s (bands at 53 k-points) on 16 vCPUs (AMD EPYC), summing to 73 s.", "r²SCAN+rVV10+SOC single point with band energies, 2 runs (20 atoms, 12 k-points): 22 s (bands at 13 k-points) and 29 s (with a search for the band edges over many further k-points) on 16 vCPUs (AMD EPYC).", "Together these used 47 vCPU-minutes."]}}